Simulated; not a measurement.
{"formula": "Al2TiBr8", "space_group": "C2/c", "property": "lattice thermal conductivity", "of": {"temperature_K": 600}, "method": {"name": "the phonons' Boltzmann equation with three-phonon, four-phonon and isotope scattering but none by spins, and wave-like tunnelling between branches, on forces from r²SCAN+U+rVV10", "program": "The DFT code, phono3py 4.13 and FourPhonon 1.3, with our own scripts for the force constants", "known_error": "Our test against measurement left out runs that failed such a check."}, "notes": ["The crystal is taken as perfectly ordered, and any mixing of its elements on one kind of site, as in a solid solution, would usually lower the conductivity, and greatly if their masses differ widely.", "The forces are those of the antiferromagnetic state that was calculated, at 0 K. Heat that the spins carry is left out, and so is their scattering of phonons. That scattering would lower the lattice's part, above all where the spins are disordered. In our test at 300 K, MnF₂, MnO and MnTe, and NiO and Fe₂O₃ with a U, came out at 0.7 to 1.4 times their measured conductivities, but Cr₂O₃ at 3.4 times.", "An element's sites are numbered in the order in which the structure lists them.", "Wavevectors q are in the reciprocal axes of the conventional cell.", "The remaining notes are on the crystal's structure and ground state.", "In our tests on five chlorides and bromides, the gap in r²SCAN with a U was up to 1.5 eV too narrow.", "r²SCAN+U+rVV10 can choose the wrong magnetic order, or give one to a crystal that really has none."], "caution": "Some of these results are doubtful; see the notes after them.", "structure": {"cell": {"a": 18.126, "b": 7.93, "c": 12.481, "beta": 131.56}, "sites": [["Al", "8f", 0.0896, 0.2552, 0.0332], ["Ti", "4e", 0, 1.0095, 0.25], ["Br", "8f", 0.0709, 0.2396, 0.6887], ["Br", "8f", 0.0896, 0.2594, 0.2209], ["Br", "8f", 0.1597, 0.0066, 0.0347], ["Br", "8f", 0.1692, 0.4878, 0.0515]], "relaxed_in": "r²SCAN+U+rVV10 (U = 1.4 eV on Ti)", "starting_structure": "a calculated one from the Materials Project"}, "values": {"conductivity_W_per_m_K": null}, "ground_state": {"method": "r²SCAN+U+rVV10", "program": "dft", "energy_above_hull_meV_per_atom": 0, "magnetic_order": "antiferromagnetic"}, "notes_on_the_results": {"notes": ["The conductivity isn't settled, since much of the heat would pass by tunnelling between modes, which this method overestimates in a crystal of weakly bound layers, chains or molecules.", "The solution itself came to 0.31 W/(m K), as a mean over directions. That and the figures below may be far off, and count as no values. The force constants were fitted to the forces in 70 randomly displaced supercells, with Born charges found by perturbation theory with PBEsol+U, on the crystal as relaxed in that, with a U of 4 eV on Ti.", "By direction, the solution came to 0.32 W/(m K) along a, 0.24 along b and 0.52 along c, and its principal values are 0.17, 0.24 and 0.52. The lowest lies 1° from the normal to b and c. The lowest isn't settled, since much of it is tunnelling between modes, which this method overestimates across weakly bound layers or chains. The middle principal value, 0.24, may be too high, since 48% of it is tunnelling between modes, which this method overestimates across weakly bound chains or molecules.", "The heat capacity is 1.33 MJ/(m³ K). In displacements as large as classical thermal motion's, the cubic forces are 29% of the harmonic ones. The strongest bonds set that figure, which says little of a loosely held atom. Over all the modes, most of which carry little heat, the phonons' widths are on average 7.6% of their frequencies, and would be 4.2% without four-phonon scattering. Four-phonon collisions make 27% of the scattering of those that carry the heat.", "Half of the heat is carried by phonons below 22 cm⁻¹, and nine tenths below 126, in a spectrum that reaches 457 and whose widest gap runs from 226 to 357. Half is carried by free paths of over 4.2 nm, in modes that hold 0.97% of the heat capacity. Half is carried by phonons that are faster than 1.3 km/s, and half by those that live longer than 3.1 ps. These medians follow whichever modes still carry the heat, so more scattering can raise them.", "By frequency, in steps of 50 cm⁻¹ from zero, the shares of the heat are 77, 10, 5, 0, 1, 0, 0 and 4%, with 2% above 400. By branch, counted from the lowest at each wavevector, the first 6 carry 19, 23, 24, 3, 4 and 1%, and the other 60 together 26%.", "These are the 8 modes with the largest shares of the heat on this mesh of 270 wavevectors, each with its number of equivalent wavevectors, its frequency, speed and lifetime, and their joint share: branch 3 at q = (1/3, 0, −1/5), ×2, 19 cm⁻¹, 3.0 km/s, 8.7 ps, 3.9%; branch 3 at q = (0, 0, 1/5), ×2, 18 cm⁻¹, 2.6 km/s, 8.9 ps, 3.5%; branch 3 at q = (0, 1/9, 1/5), ×4, 21 cm⁻¹, 2.5 km/s, 5.0 ps, 2.8%; branch 3 at q = (1/3, 1/9, −1/5), ×4, 21 cm⁻¹, 2.6 km/s, 4.4 ps, 2.6%; branch 2 at q = (0, 1/9, 0), ×2, 7 cm⁻¹, 1.6 km/s, 30 ps, 2.5%; branch 3 at q = (0, 1/9, 0), ×2, 10 cm⁻¹, 2.0 km/s, 13 ps, 1.8%; branch 2 at q = (1/3, 0, −1/5), ×2, 9 cm⁻¹, 1.6 km/s, 14 ps, 1.7%; branch 1 at q = (0, 1/9, 1/5), ×4, 12 cm⁻¹, 1.4 km/s, 8.1 ps, 1.5%. The modes nearest Γ also stand for the longer waves that the mesh misses, so their shares, and those of the lowest frequencies, depend on the mesh. The four-phonon rates are sampled at random, so the lifetime and share of a mode that is scattered mostly that way can be far off.", "It would be 26% higher without four-phonon scattering, the same with one isotope of each element, and the same by relaxation times. Tunnelling between modes gives 45% of it, or 0.14 W/(m K), which is left out of the shares of the heat above. Our own correction for the longest sound waves, which phono3py's mesh samples poorly, gives 8% of the conductivity. In grains of 100 nm, whose walls scatter every phonon, it is 0.30 W/(m K), or 97% as much. That includes 0.14 W/(m K) of tunnelling, which was calculated again with the walls' scattering added to the modes' widths. Of the heat in those grains, tunnelling aside, half is carried below 23 cm⁻¹ and nine tenths below 134, and the lowest three branches carry 64%. Tunnelling isn't calculated again for the mean values without four-phonon scattering and with one isotope of each element, but is held at 0.14 W/(m K).", "By the fitted force constants, the lowest optical mode at Γ is 34 cm⁻¹, with 93% of its kinetic energy on Br (40% on Br3 and 39% on Br4); and the lowest mode of the waves that double the cell, at the zone-boundary point q = (1, 0, 0), is 17 cm⁻¹, moving the atoms mostly along b, with 87% of its kinetic energy on Br (25% on Br3 and 24% on Br4). Under 40 cm⁻¹ the fit can be off by tens of cm⁻¹, and can hide a weak instability. A mode can be low because its atoms are heavy, so these shares needn't show which atom is held most loosely.", "At 600 K its phonons are strongly damped. Heat then also shifts their frequencies, which is left out, and can change the value by a third or more.", "A separate calculation of its harmonic spectrum, by frozen waves, found no imaginary mode at its own wavevectors."]}, "run_times": {"this_property": ["Drawing of randomly displaced supercells: 2 s on 4 vCPUs (Intel Xeon).", "r²SCAN+U+rVV10 single point, 74 runs (spin-polarised): from 16 s (66 atoms, 1 k-point) to 5.7 min (110 atoms, 2 k-points) on 16 vCPUs, summing to 1.7 h.", "PBEsol+U single point, 4 runs (22 atoms, spin-polarised): from 36 s (12 k-points, light settings) to 52 s (18 k-points) on 4 vCPUs (Intel Xeon), summing to 2.8 min.", "PBEsol+U search for the lowest filling of the orbitals, 2 runs (22 atoms, spin-polarised, light settings): 22 s (4 k-points) and 1.8 min (9 k-points) on 4 vCPUs (Intel Xeon).", "PBEsol+U relaxation, 2 runs (22 atoms, spin-polarised): 24 s (18 k-points, 9 steps) and 53 s (60 k-points, 2 steps) on 16 vCPUs.", "PBEsol+U single point with band energies, 2 runs (22 atoms, 60 k-points, spin-polarised): 20 s (bands at 27 k-points) and 74 s (bands at 59 k-points) on 16 vCPUs.", "PBEsol+U DFPT permittivity and Born charges with their ground state (22 atoms, 18 k-points, 144-point k-mesh for the field's response in a reduced basis, spin-polarised): 7.2 min on 32 vCPUs (Intel Xeon).", "phono3py and FourPhonon, phonon Boltzmann transport with three-phonon scattering and randomly sampled four-phonon processes, after a fit of force constants to given forces (22 atoms, 270 three-phonon q-points): 7.7 min on 16 vCPUs (AMD EPYC).", "Together these used 35 vCPU-hours."]}}